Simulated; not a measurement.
{"formula": "FeNb4S8", "space_group": "P6_3/mmc", "property": "surface energy and work function", "of": {"face": "(1 0 -1 1)", "terminations": ["half a plane of S, with half a plane of Fe at 0.24 Å, half a plane of S at 0.48 Å, 2 S at 1.34 Å and 4 Nb at 1.58 Å beneath it as cut", "half a plane of S, with half a plane of Fe at 0.24 Å, half a plane of S at 0.48 Å, 2 S at 1.34 Å and 4 Nb at 1.58 Å beneath it as cut"]}, "method": {"name": "r²SCAN on a slab", "program": "dft", "known_error": "In our r²SCAN tests on four faces of Fe and Ni, work functions were 0.25 to 1.0 eV too low, and Fe's mean surface energy matched measurement; other magnets' are untested."}, "notes": ["The slab was started in the crystal's magnetic order, and no other was tried at the face.", "The surface stress is rough: in our test on one face of a metal, it went from 0.8 to 1.9 N/m with the mesh and the thickness.", "The moments are sizes, for each element's outermost atoms, however deep those lie. Each is within a sphere whose radius is about 0.4 of its atom's shortest bond, so a change in that bond at the face changes the value by that alone.", "The cut isn't flat, but goes round some atoms.", "The cut breaks 11.1 Nb–S (2.49 to 2.50 Å), 8.9 Nb–Nb (3.35 to 3.46 Å), 1.1 Fe–Nb (3.03 Å) and 1.1 Fe–S (2.44 Å) bonds per nm², for the two new faces together.", "The slab's two sides end in the same planes, but their atoms may lie differently, so its energy and stress are their means, and any pair of numbers has one for each.", "The slab is bare and stoichiometric. A learned potential (PET-OMat) chose its cut and starting positions, from which r²SCAN relaxed it. A reconstruction may have been missed, and no other thickness was tried.", "The remaining notes are on the crystal's structure and ground state.", "Without a U, r²SCAN can turn an insulating sulfide or selenide with moments into a metal, as r²SCAN did GaV₄S₈ in our tests, though most such metals had no gap in HSE06 either.", "r²SCAN can give a metal moments that are too large, or that the real one lacks, and can choose the wrong order."], "caution": "Some of these results are doubtful; see the notes after them.", "structure": {"cell": {"a": 6.707, "c": 12.121}, "sites": [["Fe", "2a", 0, 0, 0], ["Nb", "2b", 0, 0, 0.25], ["Nb", "6h", 0.4946, 0.9892, 0.25], ["S", "4f", "1/3", "2/3", 0.1196], ["S", "12k", 0.1676, 0.3352, 0.6221]], "relaxed_in": "r²SCAN", "starting_structure": "a calculated one from the Materials Project", "slab": {"atoms": 104, "thickness_A": 10.5, "surface_cell": {"a": 13.42, "b": 13.85, "gamma": 76.0}}}, "values": {"mean_surface_energy_J_per_m2": 1.07, "work_function_eV": [5.09, 5.06], "mean_tensile_surface_stress_averaged_over_directions_N_per_m": 0.7, "outer_atoms_move_out_from_slab_middle_A": [{"S": -0.11}, {"S": -0.11}], "moment_within_spheres_of_topmost_atoms_μB": [{"Fe": 3.47}, {"Fe": 3.47}], "their_moment_within_spheres_in_the_crystal_μB": [{"Fe": 3.5}, {"Fe": 3.5}]}, "ground_state": {"method": "r²SCAN", "program": "dft", "energy_above_hull_meV_per_atom": 0, "magnetic_order": "antiferromagnetic"}, "notes_on_the_results": {"notes": ["Relaxing moves S atoms by up to 1.7 Å, so the values are of a face that has rearranged, and may no longer end as it was cut.", "The final run, on a finer mesh than the relaxation's, leaves forces of up to 0.09 eV/Å, so the moves are rough.", "Another cut of this face gives 1.0 J/m².", "The remaining notes are on the crystal's structure and ground state.", "Learned potentials relaxed some other structures of this formula and put them higher, and DFT didn't calculate them, so one may still be lower."]}, "run_times": {"this_property": ["The learned potential PET-OMat, first guess at the structure, which DFT may not use (52 atoms): 11 s on 4 vCPUs (AMD EPYC).", "The learned potential PET-OMat, screening and relaxations of candidate slabs, 5 runs: from 10 s (at most 96 atoms) to 7.4 min (at most 156 atoms, 6 faces) on 16 vCPUs (AMD EPYC), summing to 13 min.", "r²SCAN relaxation in a fixed cell, 5 runs (spin-polarised, cell with vacuum): from 3.7 min (52 atoms, 18 k-points, 9 steps) to 43 min (104 atoms, 9 k-points, 15 steps) on 16 vCPUs (AMD EPYC), summing to 78 min.", "r²SCAN single point, 8 runs (spin-polarised): from 2.5 min (52 atoms, 45 k-points, cell with vacuum) to 24 min (104 atoms, 20 k-points, cell with vacuum) on 16 vCPUs (AMD EPYC), summing to 59 min.", "Together these used 40 vCPU-hours.", "These runs were for 5 cuts of its faces together."]}}